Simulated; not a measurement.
{"formula": "Cu2CdGeTe3Se", "space_group": "Cm", "property": "effective masses", "method": {"name": "r²SCAN+rVV10 without spin–orbit coupling or phonons, as the bare bands' conductivity masses, averaged over each edge's carriers at 300 K", "program": "The DFT code and BoltzTraP2 26.3.1"}, "notes": ["A carrier's mass is the harmonic mean over directions.", "The distance to the next band is the least at one k-point, among the states within 0.1 eV of the edge.", "Spin–orbit coupling on its heavy atoms can change the masses markedly.", "Coordinates of k are in the reciprocal axes of the conventional cell.", "The remaining notes are on the crystal's structure and ground state.", "r²SCAN+rVV10 puts Cu's and Ag's filled d levels too high, so such a compound's gap is typically 0.6 to 1.1 eV too narrow, and can close.", "With spin–orbit coupling a gap in r²SCAN+rVV10 is usually too narrow, so it needn't be nearer the real one than the gap without."], "caution": "Some of these results are doubtful; see the notes after them.", "values": {"electron_mass_mₑ": 0.21, "electron_masses_by_direction_mₑ": {"at 15° from a": 0.18, "along b": 0.19, "at 15° from the normal to the ab plane": 0.26}, "electron_density_of_states_mass_mₑ": 0.2, "effective_density_of_conduction_states_at_300_K_per_cm3": 2.3e+18, "conduction_bottom_at": "zone-boundary point k = (1, 0, −0.5)", "distance_to_the_next_conduction_band_eV": 1.47, "hole_mass_mₑ": 0.4, "hole_masses_by_direction_mₑ": {"normal to the bc plane": 0.18, "along c": 1.0, "along b": 1.1}, "hole_density_of_states_mass_mₑ": 0.73, "effective_density_of_valence_states_at_300_K_per_cm3": 1.6e+19, "valence_top_at": "Γ", "distance_to_the_next_valence_band_eV": 0.03}, "structure": {"cell": {"a": 8.552, "b": 8.569, "c": 7.205, "beta": 125.81}, "sites": [["Cu", "4b", 0, 0.2372, 0], ["Cd", "2a", 0.4833, 0, 0.4765], ["Ge", "2a", 0.006, 0, 0.4822], ["Te", "2a", 0.6273, 0, 0.2086], ["Te", "4b", 0.1343, 0.237, 0.7636], ["Se", "2a", 0.0978, 0, 0.2198]], "relaxed_in": "r²SCAN+rVV10", "starting_structure": "a calculated one from the Open Quantum Materials Database"}, "ground_state": {"method": "r²SCAN+rVV10", "program": "dft", "energy_above_hull_meV_per_atom": 25, "magnetic_order": "none"}, "notes_on_the_results": {"notes": ["The gap of these bands, 0.11 eV, is well under HSE06's with spin–orbit coupling, 0.50, so a light band's mass is probably too light."], "on_the_method": {"known_error": "These bands' gap is far from HSE06's, which our tests don't cover, and a light band's mass can then be off by a factor of two or more."}}, "run_times": {"this_property": ["r²SCAN+rVV10 single point with band energies, 5 runs (8 atoms, 5×5×5 k-mesh): from 20 s (bands at 72 k-points) to 38 s (bands at 283 k-points) on 16 vCPUs (AMD EPYC), summing to 2.7 min.", "r²SCAN+rVV10 single point with band energies, 2 runs (8 atoms, 5×5×5 k-mesh): 32 s (bands at 1 k-point) and 42 s (bands at 23 k-points) on 4 vCPUs (AMD EPYC).", "BoltzTraP2, band interpolation and Boltzmann transport (8 atoms, 4 bands, 607 irreducible k-points): 25 s on 4 vCPUs (Intel Xeon).", "Together these used 50 vCPU-minutes."]}}